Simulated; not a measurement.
{"formula": "CaNiPt3O8", "space_group": "R-3m", "property": "band gap", "method": {"name": "HSE06, without phonons or spin–orbit coupling, but for the values that name the coupling", "program": "dft", "known_error": "In our tests on 44 magnetic insulators of 3d metals, HSE06 missed the measured gap, mostly an edge of absorption, by 0.7 eV on average, and was usually too wide."}, "notes": ["Whether the gap is direct is judged in the zone of the magnetic cell, which is twice as large as the crystal's primitive cell and folds its bands.", "Excitations within a partly filled d shell can absorb light far below this gap.", "That is with the moments along c, and is only an estimate, since a magnet's band edges may be other states in the two methods.", "The remaining notes are on the crystal's structure and ground state.", "r²SCAN+U can choose the wrong magnetic order, or give one to a crystal that really has none."], "structure": {"cell": {"a": 6.175, "c": 16.236}, "sites": [["Ca", "3a", 0, 0, 0], ["Ni", "3b", 0, 0, 0.5], ["Pt", "9d", 0.5, 0, 0.5], ["O", "6c", 0, 0, 0.2259], ["O", "18h", 0.1607, 0.8393, 0.1036]], "relaxed_in": "r²SCAN+U (U = 2.4 eV on Ni)", "starting_structure": "a calculated one, made by putting other elements into a structure from the Materials Project or the Crystallography Open Database and relaxing it with the learned potential PET-OMat"}, "values": {"band_gap_eV": 3.64, "gap_type": "direct", "least_direct_gap_eV": 3.64, "band_gap_with_spin_orbit_eV": 3.65, "sizes_of_the_largest_moments_within_atomic_spheres_μB": {"Ni": 1.74}}, "ground_state": {"method": "r²SCAN+U", "program": "dft", "energy_above_hull_meV_per_atom": 12, "band_gap_eV": 2.24, "band_gap_with_spin_orbit_eV": 2.25, "magnetic_order": "antiferromagnetic"}, "notes_on_the_results": {"notes": ["The gap with spin–orbit coupling is HSE06's, plus the 0.01 eV that the coupling adds to the gap in r²SCAN+U on this structure."]}, "run_times": {"this_property": ["HSE06 single point with band energies (26 atoms, 24 k-points, bands at 4 k-points, spin-polarised): 4.6 min on 16 vCPUs (AMD EPYC)."]}}